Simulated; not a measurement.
{"formula": "CrTa6C3S6", "space_group": "C2/m", "property": "magnetic ground state among collinear orders", "method": {"name": "r²SCAN", "program": "dft", "known_error": "On metals of V to Ni other than oxides and halides in our tests, it told rightly whether a magnet has a net moment or is an antiferromagnet in 82 of 96, made strong magnets' net moments 14% too large on average, and gave moments to 13 of 22 that have no magnetic order. Its competing phases and elements may have used any of our builds. Put on one zero, their energies agreed within 0.13 meV per atom in nine of ten, but about one magnetic run in fifty ended in another state."}, "notes": ["The moments are spins alone, and a site's is that within a sphere whose radius is about 0.4 of its atom's shortest bond.", "The values with spin–orbit coupling rest on a further run, with no atom moved and the spins started along c. All the others leave it out.", "Plain r²SCAN's moments in the antiferromagnetic metals that we tested were about right where the measured ones are large, but 1 to 2 μB too high where those are about 2 μB or less. Plain r²SCAN also gives moments, small or large, to many metals that have no magnetic order."], "caution": "Some of these results are doubtful; see the notes after them.", "values": {"magnetic_order": "antiferromagnetic", "kind_of_order_is_decided_in_this_method": true, "net_moment_μB_per_formula_unit": 0.0, "site_moments_μB": {"Cr": [3.05, -3.05]}, "with_spin_orbit": {"sizes_of_spin_moments_μB": {"Cr": 3.07}}, "without_it_on_the_same_k_points": {"sizes_of_spin_moments_μB": {"Cr": 3.07}}, "list_of_orders": [{"order": "parallel spins", "energy_meV_per_magnetic_atom": 0}, {"order": "the ground state's order (spins opposed in 2/3 of the Cr–Cr pairs at 5.74 Å and none at 8.79 Å)", "energy_meV_per_magnetic_atom": 2.7}, {"order": "spins opposed in 2/3 of the Cr–Cr pairs at 5.74 Å and all at 8.79 Å", "energy_meV_per_magnetic_atom": 3.7}, {"order": "spins opposed in none of the Cr–Cr pairs at 5.74 Å and all at 8.79 Å", "energy_meV_per_magnetic_atom": 4.1}]}, "structure": {"cell": {"a": 5.739, "b": 9.948, "c": 8.792, "beta": 102.55}, "sites": [["Cr", "2a", 0, 0, 0], ["Ta", "4i", 0.123, 0, 0.3719], ["Ta", "8j", 0.1228, 0.3338, 0.3669], ["C", "2d", 0, 0.5, 0.5], ["C", "4h", 0, 0.17, 0.5], ["S", "4i", 0.275, 0, 0.8251], ["S", "8j", 0.2258, 0.1667, 0.1771]], "relaxed_in": "r²SCAN", "starting_structure": "a calculated one from the Materials Project"}, "ground_state": {"method": "r²SCAN", "program": "dft", "energy_above_hull_meV_per_atom": 7}, "notes_on_the_results": {"notes": ["By their coarse meshes of k-points, the list's energies can be several meV off.", "Spins are opposed in 2/3 of the Cr–Cr pairs at 5.74 Å. The spins form alternating (110) layers, 4.9 Å apart.", "This is the lowest state found from six collinear starts. The list's distances and energies, per Cr, are from rougher runs with fewer k-points, on the structure relaxed from parallel spins. With the full k-points, and relaxed only where that promised a gain, this state lies 6.0 meV per Cr below parallel spins. Relaxing this order promised next to no gain, so its structure is the one to which the parallel start relaxed. The list leaves out further states, from +8.7 up."]}}